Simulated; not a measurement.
{"formula": "CaAuSb", "space_group": "P6_3mc", "property": "surface energy and work function", "of": {"face": "(0 0 0 1)", "terminations": ["Au, with Sb at 0.45 Å beneath it as cut", "Ca, with Sb at 1.86 Å beneath it as cut"]}, "method": {"name": "r²SCAN on a slab", "program": "dft", "known_error": "In our r²SCAN tests, work functions were 0.2 eV too low on average and up to 0.7 (37 faces of 16 crystals), and five elements' mean surface energies within 21% of measurement; compounds' are untested."}, "notes": ["The surface stress is rough: in our test on one face of a metal, it went from 0.8 to 1.9 N/m with the mesh and the thickness.", "The cut breaks 16.0 Ca–Au (3.19 Å) and 16.0 Ca–Sb (3.45 Å) bonds per nm², for the two new faces together.", "The slab's two sides differ, so its energy and stress are their means, and any pair of numbers is in the order of the terminations.", "The slab is bare and stoichiometric. A learned potential (PET-OMat) chose its cut and starting positions, from which r²SCAN relaxed it, with its middle held. A reconstruction may have been missed, and no other thickness was tried.", "The values leave out spin–orbit coupling."], "values": {"mean_surface_energy_J_per_m2": 1.03, "work_function_eV": [5.09, 3.11], "mean_tensile_surface_stress_averaged_over_directions_N_per_m": -0.3, "outer_atoms_move_out_from_slab_middle_A": [{"Au": -0.45}, {"Ca": -0.34}]}, "structure": {"cell": {"a": 4.652, "c": 8.045}, "sites": [["Ca", "2a", 0, 0, 0], ["Au", "2b", "1/3", "2/3", 0.2132], ["Sb", "2b", "1/3", "2/3", 0.7688]], "relaxed_in": "r²SCAN", "starting_structure": "a calculated one from the Materials Cloud three-dimensional crystals database, as copied in the data set Massive Atomic Diversity", "slab": {"atoms": 12, "thickness_A": 16.1, "surface_cell": {"a": 4.65, "b": 4.65, "gamma": 120.0}}}, "ground_state": {"method": "r²SCAN", "program": "dft", "energy_above_hull_meV_per_atom": 0, "magnetic_order": "none"}, "notes_on_the_results": {"notes": ["Another cut of this face gives 0.75 J/m², as the mean of its two sides."]}, "run_times": {"this_property": ["The learned potential PET-OMat, first guess at the structure, which DFT may not use (6 atoms): 9 s on 4 vCPUs (AMD EPYC).", "The learned potential PET-OMat, screening and relaxations of candidate slabs, 3 runs (at most 112 atoms): from 30 s (1 face) to 4.6 min (13 faces) on 16 vCPUs (AMD EPYC), summing to 6.1 min.", "r²SCAN relaxation in a fixed cell, 6 runs (cell with vacuum): from 18 s (12 atoms, 64 k-points, 6 steps) to 5.5 min (60 atoms, 16 k-points, 8 steps) on 16 vCPUs (AMD EPYC), summing to 9.7 min.", "r²SCAN single point, 7 runs: from 33 s (12 atoms, 756 k-points) to 3.9 min (60 atoms, 30 k-points, cell with vacuum) on 16 vCPUs (AMD EPYC), summing to 8.7 min.", "r²SCAN single point, 4 runs: from 20 s (6 atoms, 1,296 k-points) to 1.9 min (6 atoms, 1,380 k-points) on 4 vCPUs (AMD EPYC), summing to 4.2 min.", "r²SCAN single point with band energies (24 atoms, 84 k-points, bands at 22 k-points, cell with vacuum): 76 s on 16 vCPUs (AMD EPYC).", "Together these used 7.2 vCPU-hours.", "These runs were for 6 cuts of its faces together."]}}